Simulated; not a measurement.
{"series": "Wet etching by HF, with 3 further water molecules: Ge–SiH₃, with OH or F on the centre", "what_changes": "the number of F groups on the centre", "about": "These values are gathered from the members' own records, and the series may have further members that aren't given here. A pair of members is compared in the methods that have both. The methods disagree on it if two put it in opposite orders, each by more than any stated margin, and it's otherwise too close to tell if one is within that margin. Signs are counted likewise. A percentage is null where the mean size is within the margin. Agreement between methods doesn't show that they're right.", "quantities": [{"quantity": "the free-energy barrier at 25 °C, in kJ/mol, as the largest rise from the separate reactants, their complex or an intermediate", "methods_and_checks": ["Each cluster is a free molecule, whose name gives the bond that breaks after a dash, or as atoms 1 and 2 of its SMILES, and one step's rate isn't a film's etch rate. The functionals' values are def2-TZVPD single points by PySCF 2.15.1, in SMD water unless another continuum is named, on B3LYP-D4's structures, which a learned potential proposed, and with B3LYP-D4's vibrations. Any CCSD(T) is Psi4 1.11's DLPNO, with MP2's correction to the basis limit and ωB97M-V's solvation. The separate reactants are the cluster alone, and the etchant with its waters, each at 1 mol/L but for water, which is pure. Every method's barrier is along the path whose top is the lowest found by ωB97M-V, though it may start from a minimum beside that path, and every method's highest free energy is on that same path, which needn't be the lowest by the other methods. These calculations missed their check against measurements. ωB97M-V's barriers are 13 kJ/mol (17%) off on average for molecules in water, and order 49 of 53 clearly different pairs rightly, but its differences are about as far off as the measured ones are large. Against films' etch rates it's 27 kJ/mol (30%) off for Si, Ge and their compounds, and 44 (54%) too low for metals' oxides. It orders only 24 of 35 clear pairs of films rightly, and wrongly makes nitride faster than silica in dilute HF, and Ge slower than Si in H₂O₂."], "members": [{"member": "Ge(OH)₃–SiH₃", "note": "Associative.", "ωB97M-V": 170.5, "PBE0-D3(BJ)": 163.5, "r²SCAN-D4": 158.6, "LC-ωPBE-D3(BJ)": 182.0, "ωB97M-V in C-PCM": 183.4}, {"member": "Ge(OH)₂F–SiH₃", "note": "Associative.", "ωB97M-V": 192.2, "PBE0-D3(BJ)": 187.8, "r²SCAN-D4": 164.2, "LC-ωPBE-D3(BJ)": 196.1, "ωB97M-V in C-PCM": 193.1}, {"member": "Ge(OH)F₂–SiH₃", "note": "Associative.", "ωB97M-V": 193.7, "PBE0-D3(BJ)": 188.4, "r²SCAN-D4": 165.4, "LC-ωPBE-D3(BJ)": 194.6, "ωB97M-V in C-PCM": 194.5}, {"member": "GeF₃–SiH₃", "note": "Associative.", "ωB97M-V": 180.7, "PBE0-D3(BJ)": 180.3, "r²SCAN-D4": 151.0, "LC-ωPBE-D3(BJ)": 184.0, "CCSD(T)": 210.8, "ωB97M-V in C-PCM": 188.9}], "agreement": {"margin": 4.0, "all methods": {"on_each_member's_sign": {"agree": 4, "disagree": 0}, "on_each_pair's_order": {"agree": 4, "disagree": 1, "too_close_to_tell": 1}}, "PBE0-D3(BJ) against ωB97M-V": {"on_each_member's_sign": {"agree": 4, "disagree": 0}, "on_each_pair's_order": {"agree": 5, "disagree": 0, "too_close_to_tell": 1}, "mean_difference": -4.27, "mean_absolute_difference_as_percent_of_the_mean_size": 2.3, "mean_absolute_difference_in_changes_between_members_as_percent_of_their_mean_size": 25.5}, "r²SCAN-D4 against ωB97M-V": {"on_each_member's_sign": {"agree": 4, "disagree": 0}, "on_each_pair's_order": {"agree": 4, "disagree": 1, "too_close_to_tell": 1}, "mean_difference": -24.5, "mean_absolute_difference_as_percent_of_the_mean_size": 13.3, "mean_absolute_difference_in_changes_between_members_as_percent_of_their_mean_size": 66.2}, "LC-ωPBE-D3(BJ) against ωB97M-V": {"on_each_member's_sign": {"agree": 4, "disagree": 0}, "on_each_pair's_order": {"agree": 4, "disagree": 0, "too_close_to_tell": 2}, "mean_difference": 4.9, "mean_absolute_difference_as_percent_of_the_mean_size": 2.7, "mean_absolute_difference_in_changes_between_members_as_percent_of_their_mean_size": 40.0}, "ωB97M-V in C-PCM against ωB97M-V": {"on_each_member's_sign": {"agree": 4, "disagree": 0}, "on_each_pair's_order": {"agree": 5, "disagree": 0, "too_close_to_tell": 1}, "mean_difference": 5.7, "mean_absolute_difference_as_percent_of_the_mean_size": 3.1, "mean_absolute_difference_in_changes_between_members_as_percent_of_their_mean_size": 53.8}}}, {"quantity": "the path's highest free energy above the separate reactants at 25 °C, in kJ/mol", "methods_and_checks": ["Each cluster is a free molecule, whose name gives the bond that breaks after a dash, or as atoms 1 and 2 of its SMILES, and one step's rate isn't a film's etch rate. The functionals' values are def2-TZVPD single points by PySCF 2.15.1, in SMD water unless another continuum is named, on B3LYP-D4's structures, which a learned potential proposed, and with B3LYP-D4's vibrations. Any CCSD(T) is Psi4 1.11's DLPNO, with MP2's correction to the basis limit and ωB97M-V's solvation. The separate reactants are the cluster alone, and the etchant with its waters, each at 1 mol/L but for water, which is pure. Every method's barrier is along the path whose top is the lowest found by ωB97M-V, though it may start from a minimum beside that path, and every method's highest free energy is on that same path, which needn't be the lowest by the other methods. These calculations missed their check against measurements. ωB97M-V's barriers are 13 kJ/mol (17%) off on average for molecules in water, and order 49 of 53 clearly different pairs rightly, but its differences are about as far off as the measured ones are large. Against films' etch rates it's 27 kJ/mol (30%) off for Si, Ge and their compounds, and 44 (54%) too low for metals' oxides. It orders only 24 of 35 clear pairs of films rightly, and wrongly makes nitride faster than silica in dilute HF, and Ge slower than Si in H₂O₂."], "members": [{"member": "Ge(OH)₃–SiH₃", "ωB97M-V": 170.5, "PBE0-D3(BJ)": 163.5, "r²SCAN-D4": 158.6, "LC-ωPBE-D3(BJ)": 182.0, "ωB97M-V in C-PCM": 183.4}, {"member": "Ge(OH)₂F–SiH₃", "ωB97M-V": 192.2, "PBE0-D3(BJ)": 187.8, "r²SCAN-D4": 164.2, "LC-ωPBE-D3(BJ)": 196.1, "ωB97M-V in C-PCM": 193.1}, {"member": "Ge(OH)F₂–SiH₃", "ωB97M-V": 193.7, "PBE0-D3(BJ)": 188.4, "r²SCAN-D4": 165.4, "LC-ωPBE-D3(BJ)": 194.6, "ωB97M-V in C-PCM": 194.5}, {"member": "GeF₃–SiH₃", "ωB97M-V": 180.7, "PBE0-D3(BJ)": 180.3, "r²SCAN-D4": 150.1, "LC-ωPBE-D3(BJ)": 184.0, "CCSD(T)": 210.8, "ωB97M-V in C-PCM": 188.9}], "agreement": {"margin": 4.0, "all methods": {"on_each_member's_sign": {"agree": 4, "disagree": 0}, "on_each_pair's_order": {"agree": 4, "disagree": 1, "too_close_to_tell": 1}}, "PBE0-D3(BJ) against ωB97M-V": {"on_each_member's_sign": {"agree": 4, "disagree": 0}, "on_each_pair's_order": {"agree": 5, "disagree": 0, "too_close_to_tell": 1}, "mean_difference": -4.27, "mean_absolute_difference_as_percent_of_the_mean_size": 2.3, "mean_absolute_difference_in_changes_between_members_as_percent_of_their_mean_size": 25.5}, "r²SCAN-D4 against ωB97M-V": {"on_each_member's_sign": {"agree": 4, "disagree": 0}, "on_each_pair's_order": {"agree": 4, "disagree": 1, "too_close_to_tell": 1}, "mean_difference": -24.7, "mean_absolute_difference_as_percent_of_the_mean_size": 13.4, "mean_absolute_difference_in_changes_between_members_as_percent_of_their_mean_size": 69.5}, "LC-ωPBE-D3(BJ) against ωB97M-V": {"on_each_member's_sign": {"agree": 4, "disagree": 0}, "on_each_pair's_order": {"agree": 4, "disagree": 0, "too_close_to_tell": 2}, "mean_difference": 4.9, "mean_absolute_difference_as_percent_of_the_mean_size": 2.7, "mean_absolute_difference_in_changes_between_members_as_percent_of_their_mean_size": 40.0}, "ωB97M-V in C-PCM against ωB97M-V": {"on_each_member's_sign": {"agree": 4, "disagree": 0}, "on_each_pair's_order": {"agree": 5, "disagree": 0, "too_close_to_tell": 1}, "mean_difference": 5.7, "mean_absolute_difference_as_percent_of_the_mean_size": 3.1, "mean_absolute_difference_in_changes_between_members_as_percent_of_their_mean_size": 53.8}}}, {"quantity": "the free energy of the whole reaction with the neutral reagent, between separate molecules with no explicit water at 25 °C, in kJ/mol", "methods_and_checks": ["Each cluster is a free molecule, whose name gives the bond that breaks after a dash, or as atoms 1 and 2 of its SMILES, and one step's rate isn't a film's etch rate. The functionals' values are def2-TZVPD single points by PySCF 2.15.1, in SMD water unless another continuum is named, on B3LYP-D4's structures, which a learned potential proposed, and with B3LYP-D4's vibrations. Any CCSD(T) is Psi4 1.11's DLPNO, with MP2's correction to the basis limit and ωB97M-V's solvation. The separate reactants are the cluster alone, and the etchant with its waters, each at 1 mol/L but for water, which is pure.", "Against eight measured equilibria, ωB97M-V's net reactions are 28 kJ/mol (109%) too favourable for the four in which HF replaces a borate's OH, and 6 (47%) off on average for the rest.", "Against the NBS tables (Wagman et al., J. Phys. Chem. Ref. Data 11, Suppl. 2, 1982), ωB97M-V in SMD hydrates a lone HF 14 kJ/mol (43%) too weakly, and a water 4 kJ/mol (16%) too strongly, which by itself makes the side with HF too high."], "members": [{"member": "Ge(OH)₃–SiH₃", "ωB97M-V": -53.8, "PBE0-D3(BJ)": -39.1, "r²SCAN-D4": -53.0, "LC-ωPBE-D3(BJ)": -48.1, "CCSD(T)": -46.5, "ωB97M-V in C-PCM": -54.9}, {"member": "Ge(OH)₂F–SiH₃", "ωB97M-V": -35.5, "PBE0-D3(BJ)": -22.2, "r²SCAN-D4": -36.5, "LC-ωPBE-D3(BJ)": -30.2, "CCSD(T)": -29.1, "ωB97M-V in C-PCM": -35.2}, {"member": "Ge(OH)F₂–SiH₃", "ωB97M-V": -13.9, "PBE0-D3(BJ)": -1.9, "r²SCAN-D4": -16.9, "LC-ωPBE-D3(BJ)": -9.3, "CCSD(T)": -9.1, "ωB97M-V in C-PCM": -11.9}, {"member": "GeF₃–SiH₃", "ωB97M-V": 9.3, "PBE0-D3(BJ)": 19.8, "r²SCAN-D4": 4.1, "LC-ωPBE-D3(BJ)": 12.8, "CCSD(T)": 12.6, "ωB97M-V in C-PCM": 12.2}], "agreement": {"margin": 4.0, "all methods": {"on_each_member's_sign": {"agree": 3, "disagree": 0, "too_close_to_tell": 1}, "on_each_pair's_order": {"agree": 6, "disagree": 0}}, "PBE0-D3(BJ) against ωB97M-V": {"on_each_member's_sign": {"agree": 3, "disagree": 0, "too_close_to_tell": 1}, "on_each_pair's_order": {"agree": 6, "disagree": 0}, "mean_difference": 12.6, "mean_absolute_difference_as_percent_of_the_mean_size": 44.9, "mean_absolute_difference_in_changes_between_members_as_percent_of_their_mean_size": 6.6}, "r²SCAN-D4 against ωB97M-V": {"on_each_member's_sign": {"agree": 4, "disagree": 0}, "on_each_pair's_order": {"agree": 6, "disagree": 0}, "mean_difference": -2.1, "mean_absolute_difference_as_percent_of_the_mean_size": 8.9, "mean_absolute_difference_in_changes_between_members_as_percent_of_their_mean_size": 9.5}, "LC-ωPBE-D3(BJ) against ωB97M-V": {"on_each_member's_sign": {"agree": 4, "disagree": 0}, "on_each_pair's_order": {"agree": 6, "disagree": 0}, "mean_difference": 4.77, "mean_absolute_difference_as_percent_of_the_mean_size": 17.0, "mean_absolute_difference_in_changes_between_members_as_percent_of_their_mean_size": 3.5}, "CCSD(T) against ωB97M-V": {"on_each_member's_sign": {"agree": 4, "disagree": 0}, "on_each_pair's_order": {"agree": 6, "disagree": 0}, "mean_difference": 5.45, "mean_absolute_difference_as_percent_of_the_mean_size": 19.4, "mean_absolute_difference_in_changes_between_members_as_percent_of_their_mean_size": 6.4}, "ωB97M-V in C-PCM against ωB97M-V": {"on_each_member's_sign": {"agree": 4, "disagree": 0}, "on_each_pair's_order": {"agree": 6, "disagree": 0}, "mean_difference": 1.02, "mean_absolute_difference_as_percent_of_the_mean_size": 5.6, "mean_absolute_difference_in_changes_between_members_as_percent_of_their_mean_size": 6.5}}}]}